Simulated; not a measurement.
{"formula": "Y2CoNi3Ga4", "space_group": "P-4m2", "property": "orbital make-up of the electronic states", "method": {"name": "r²SCAN, with Löwdin's projections of the states", "program": "our DFT code", "known_error": "In our tests on 61 crystals, our DFT code and VASP agreed within 0.05 eV on a centre and 1 point on a share nine times in ten, but another choice of orbitals often changes a share by 10 to 60% of itself, and typically moves a centre by 0.1 eV, or by 0.3 for an early metal's d and 0.7 for a metal's p."}, "notes": ["Our DFT code projects the states on free atoms' orbitals, made orthogonal by Löwdin's method, and our own script averages over energy, so counts and shares are approximate.", "A shell's centre is the mean energy of the middle 80% of its filled states, over all its element's atoms, and its marks are the means around their 10% and 90% points. Its count includes its share of the bonds, so a formally empty shell has one too.", "Energies are from the Fermi level, and states are counted down to −12 eV, or −17 for Y 4d, Ga 4s and Ga 4p. A shell may have gaps between its marks, so its centre is a mean and needn't be a level. Weight in a distant band can pull a mark far out, and the centre too.", "Densities of states are of both spins, and are converged to about 5%, except beside narrow peaks and in dips. Those at the Fermi level are averaged over about 0.1 eV, so beside a steep edge they take in its tail.", "The rest of the states lies in shells that aren't named, such as most elements' outer s, or in no orbital, as between the atoms. Most metals' empty p shells aren't projected on, so their neighbours' counts and shares take in part of that weight.", "The d shell of Y is wide enough to take in part of the neighbours' states, so its weight in the filled states and at the Fermi level can be too high.", "The remaining notes are on the crystal's structure and ground state.", "r²SCAN puts the magnetic metals Cr, Fe and Co too low in energy beside many of their compounds, so one that has been made can seem unstable, most of all where that element is among its competing phases.", "r²SCAN can give a metal moments that are too large, or that the real one lacks, and can choose the wrong order."], "structure": {"cell": {"a": 4.114, "c": 9.483}, "sites": [["Y", "2g", 0, 0.5, 0.242], ["Co", "1a", 0, 0, 0], ["Ni", "1b", 0.5, 0.5, 0], ["Ni", "2g", 0, 0.5, 0.629], ["Ga", "1c", 0.5, 0.5, 0.5], ["Ga", "1d", 0, 0, 0.5], ["Ga", "2g", 0, 0.5, 0.8755]], "relaxed_in": "r²SCAN", "starting_structure": "a calculated one from the Alexandria database"}, "values": {"filled_shells": {"Y 4d": {"electrons_per_atom": 2.0, "centre_eV": -2.56, "lower_mark_eV": -6.9, "upper_mark_eV": -0.3}, "Co 3d": {"electrons_per_atom": 7.9, "centre_eV": -1.83, "lower_mark_eV": -3.3, "upper_mark_eV": -0.7}, "Ni 3d": {"electrons_per_atom": 8.9, "centre_eV": -1.92, "lower_mark_eV": -3.1, "upper_mark_eV": -1.0}, "Ga 4s": {"electrons_per_atom": 1.2, "centre_eV": -6.83, "lower_mark_eV": -9.0, "upper_mark_eV": -2.9}, "Ga 4p": {"electrons_per_atom": 2.4, "centre_eV": -2.91, "lower_mark_eV": -6.4, "upper_mark_eV": -0.6}}, "states_at_the_fermi_level_per_eV_per_atom": 0.61, "mean_states_per_eV_per_atom_in_ranges_from_the_fermi_level": {"−1.5 to 0 eV": 0.89, "−0.3 to 0 eV": 0.64, "0 to 0.3 eV": 0.58, "0 to 1.5 eV": 0.49}, "shares_at_the_fermi_level_percent": {"Ga 4p": 28, "Ni 3d": 26, "Y 4d": 24, "Co 3d": 12, "Ga 4s": 3, "the rest": 6}, "states_at_the_fermi_level_per_eV_per_atom_of_its_element": {"Y 4d": 0.74, "Co 3d": 0.72, "Ni 3d": 0.54, "Ga 4s": 0.044, "Ga 4p": 0.43}}, "ground_state": {"method": "r²SCAN", "program": "our DFT code", "energy_above_hull_meV_per_atom": 44, "magnetic_order": "antiferromagnetic"}, "notes_on_the_results": {"notes": ["Within 1.5 eV of the Fermi level the density of states, per eV and atom and averaged over about 0.1 eV, is highest (1.92) at the lower end of that range. Within 1.5 eV of the Fermi level it is lowest (0.34) at +1.10 eV."]}, "run_times": {"this_property": ["Our DFT code, r²SCAN single point with density of states (40 atoms, 6×6×6 k-mesh, 12×12×12 k-mesh for the density of states, spin-polarised): 28 min on 16 vCPUs (AMD EPYC)."]}}